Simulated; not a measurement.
{"formula": "La4Ir2Ag", "space_group": "R-3m", "property": "plasma frequency and Fermi velocity", "method": {"name": "r²SCAN+rVV10", "program": "The DFT code and BoltzTraP2 26.3.1", "known_error": "In our tests on 28 metals, its plasma frequencies missed the measured ones by 13% in the median and were mostly too high, most of all in the magnets Fe and FeSn, at 1.7 and 2.6 times the measured."}, "notes": ["BoltzTraP2 interpolated the bands from 765 irreducible k-points. The sums over the Fermi surface are at 300 K, without spin–orbit coupling. The plasma frequency is Drude's, unscreened. All electrons are taken to have one mean free path λ, which isn't calculated. Correlations that make electrons heavier are left out."], "caution": "The crystal's structure or ground state is in some doubt; see the notes after the results.", "values": {"plasma_frequency_eV": 2.97, "rms_fermi_velocity_1e5_m_per_s": 3.8, "resistivity_times_mean_free_path_1e-16_ohm_m2": 23.6, "lowest_plasma_frequency_eV": 2.72, "highest_plasma_frequency_eV": 3.08, "resistivity_times_mean_free_path_along_best_axis_1e-16_ohm_m2": 23.2, "resistivity_times_mean_free_path_along_worst_axis_1e-16_ohm_m2": 24.3}, "structure": {"cell": {"a": 4.232, "c": 41.587}, "sites": [["La", "6c", 0, 0, 0.1236], ["La", "6c", 0, 0, 0.2825], ["Ir", "6c", 0, 0, 0.4217], ["Ag", "3a", 0, 0, 0]], "relaxed_in": "r²SCAN+rVV10", "starting_structure": "a calculated one from the Alexandria database"}, "ground_state": {"method": "r²SCAN+rVV10", "program": "dft", "energy_above_hull_meV_per_atom": 67, "magnetic_order": "none"}, "notes_on_the_results": {"notes": ["The plasma frequency is 3.08 eV in the ab plane and 2.72 along c, with a root mean square of 2.97. On their own k-mesh, these sums have 0.72 states per eV and atom at the Fermi level.", "The resistivity times λ is 23.2 × 10⁻¹⁶ Ω m² in the ab plane and 24.3 along c, with a harmonic mean of 23.6.", "The remaining notes are on the crystal's structure and ground state.", "Another structure of this formula, one built by analogy with a form of La₄Ir₂Tl, in space group Pnma, lies 57 meV per atom below the crystal."]}, "run_times": {"this_property": ["r²SCAN+rVV10 single point with band energies (7 atoms, 256 k-points, bands at 49 k-points): 25 s on 4 vCPUs (Intel Xeon).", "r²SCAN+rVV10 single point with band energies, 6 runs (7 atoms, 256 k-points): from 10 s (bands at 299 k-points) to 18 s (bands at 320 k-points) on 16 vCPUs, summing to 86 s.", "BoltzTraP2, band interpolation and Boltzmann transport, 4 runs (7 atoms, 5 bands): from 2 s (49 irreducible k-points) to 5 s (765 irreducible k-points) on 4 vCPUs (AMD EPYC), summing to 12 s.", "Together these used 25 vCPU-minutes."]}}